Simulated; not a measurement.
{"formula": "NiCr2PaO8", "space_group": "I-4m2", "property": "relaxed structure and formation energy", "method": {"name": "r²SCAN+U (U = 2.4 eV on Ni and 1 eV on Cr)", "program": "dft", "known_error": "On oxides and halides with a U in our tests, it missed measured formation enthalpies by 0.03 eV per atom and volumes by 1% on average."}, "notes": ["A learned potential took the relaxation's first steps, and DFT finished it. No distortion of lower symmetry was looked for, except any that an order of spins or orbitals brings, so the crystal may be unstable against one.", "The values with spin–orbit coupling rest on a further run, with no atom moved and the spins started along c. All the others leave it out. With Pa to Cm we haven't tested the coupling's effect on the formation energy against measurement, and it can differ much between functionals and between programs.", "The hull is built from a list of measured and predicted phases of these elements, in the same method. Most of those were relaxed by a learned potential and then loosely by DFT, which in a few left the potential's cell as it was.", "The energies of the metals with a U, and of O₂, F₂ and Cl₂, each have a shift that is fitted to measured formation enthalpies.", "A label such as Cr1 counts that element's sites, in the structure's order.", "Our list of phases has no other structure of this formula, so none was compared.", "Few compounds of Pa have been made, so a missing competing phase is likelier than usual.", "Protactinium has no stable isotope, so this crystal is radioactive.", "In our tests on oxides, the gap in r²SCAN with a U missed measured ones by 0.5 eV on average, and was about as often too wide as too narrow.", "r²SCAN+U can choose the wrong magnetic order, or give one to a crystal that really has none."], "caution": "Some of these results are doubtful; see the notes after them.", "structure": {"cell": {"a": 6.833, "c": 6.403}, "sites": [["Ni", "2a", 0, 0, 0], ["Cr", "2b", 0, 0, 0.5], ["Cr", "2c", 0, 0.5, 0.25], ["Pa", "2d", 0, 0.5, 0.75], ["O", "8i", 0.1945, 0, 0.3249], ["O", "8i", 0.3095, 0, 0.9237]], "relaxed_in": "r²SCAN+U (U = 2.4 eV on Ni and 1 eV on Cr)", "before_relaxation": {"source": "a calculated one from the Alexandria database", "space_group": "I-4m2", "cell": {"a": 6.914, "c": 6.46}, "sites": [["Ni", "2a", 0, 0, 0], ["Cr", "2b", 0, 0, 0.5], ["Cr", "2c", 0, 0.5, 0.25], ["Pa", "2d", 0, 0.5, 0.75], ["O", "8i", 0.195, 0, 0.3201], ["O", "8i", 0.3116, 0, 0.9279]]}}, "values": {"formation_energy_eV_per_atom": -2.213, "energy_above_hull_meV_per_atom": 220, "band_gap_eV": 0.23, "gap_is_direct": true, "least_direct_gap_eV": 0.23, "density_g_per_cm3": 5.8, "volume_Å3_per_atom": 12.46, "magnetic_order": "ferrimagnetic", "kind_of_order_is_decided_in_this_method": true, "net_moment_μB_per_formula_unit": 1.0, "formation_energy_with_spin_orbit_eV_per_atom": -2.223, "band_gap_with_spin_orbit_eV": 0.22, "dimensions_of_bonding": 3, "is_polar": false, "nearest_neighbours_Å": {"Cr–O": 1.71, "Pa–O": 2.14, "Ni–O": 2.17}, "neighbours": {"Ni": "8 O (4 at 2.17 and 4 at 2.47 Å)", "Cr1": "4 O at 1.74 Å [CrO₄ tetrahedron, angles 100 to 115°]", "Cr2": "4 O at 1.71 Å [CrO₄ tetrahedron, angles 99 to 115°]", "Pa": "8 O (4 at 2.14 and 4 at 2.46 Å)", "O1": "1 Cr at 1.74 Å, 1 Pa at 2.14 Å and 1 Ni at 2.47 Å", "O2": "1 Cr at 1.71 Å, 1 Ni at 2.17 Å (Cr–O–Ni 153°) and 1 Pa at 2.46 Å"}, "shortest_distances_of_other_pairs_Å": {"Ni–Cr": 3.2, "Cr–Pa": 3.2, "Ni–Pa": 3.77, "Cr–Cr": 3.77}, "lowest_mixture_of_other_formulas": [{"formula": "NiCrO4", "space_group": "Cmcm", "share_of_atoms": 0.5, "formation_energy_eV_per_atom": -1.564, "structure_is_from": "the Materials Project"}, {"formula": "CrPaO4", "space_group": "Pbcn", "share_of_atoms": 0.5, "formation_energy_eV_per_atom": -3.303, "structure_is_by_analogy": true}], "energy_above_that_mixture_meV_per_atom": 220}, "notes_on_the_results": {"notes": ["Through its 8 O, Ni shares edges with 2 Cr and 4 Pa, and corners with 4 Cr. Through its 4 O, Cr1 shares edges with 2 Ni, and corners with 4 Pa. Through its 4 O, Cr2 shares edges with 2 Pa, and corners with 4 Ni. Through its 8 O, Pa shares edges with 4 Ni and 2 Cr, and corners with 4 Cr.", "The formation energy is relative to Ni's fitted energy, Cr's fitted energy, tetragonal Pa and O₂'s fitted energy.", "Occupations of the d shells' natural orbitals, out of 1 for each spin, with U = 1 eV on Cr and 2.4 eV on Ni: Ni, majority 1.00 × 4, 0.99 and minority 1.00 × 2, 0.99, 0.12, 0.08; Cr1, majority 0.95 × 2, 0.37 × 2, 0.33 and minority 0.31 × 2, 0.27, 0.20, 0.19; Cr2, majority 0.96, 0.48, 0.43, 0.39 × 2 and minority 0.37 × 2, 0.35, 0.32, 0.25.", "The electrons with a U may settle in several states, and this is the lowest that a search found in this cell.", "The band gap is direct, at the zone-boundary point k = (0.5, 0.5, 0.5). Both edges of the gap belong to the majority spin. Here k is in the reciprocal axes of the conventional cell.", "Spin–orbit coupling changes the gap by at most a third, and on average narrows the direct gaps by under a third of the least one, so the bands are taken not to be inverted by it."]}, "run_times": {"relaxation_and_ground_state": ["The learned potential PET-OMat, first guess at the structure, which DFT may not use (12 atoms): 10 s on 4 vCPUs (Intel Xeon).", "r²SCAN+U single point, 24 runs: from 17 s (12 atoms, 32 k-points, spin-polarised, light settings) to 1.7 min (24 atoms, 36 k-points, spin-polarised, light settings) on 4 vCPUs (Intel Xeon), summing to 19 min.", "r²SCAN+U single point, 7 runs (24 atoms, spin-polarised, light settings): from 24 s to 56 s (both of those: 64 k-points) on 16 vCPUs (Intel Xeon), summing to 3.6 min.", "r²SCAN+U search for the lowest filling of the orbitals, 2 runs (12 atoms, 3×3×3 k-mesh, spin-polarised, light settings): 18 s to 2.2 min each on 4 vCPUs (Intel Xeon).", "r²SCAN+U relaxation, 2 runs (12 atoms, 5×5×5 k-mesh, spin-polarised): 40 s (7 steps) and 79 s (8 steps) on 16 vCPUs (Intel Xeon).", "r²SCAN+U single point with band energies (12 atoms, 256 k-points, bands at 95 k-points, spin-polarised): 52 s on 16 vCPUs (Intel Xeon).", "r²SCAN+U single point with band energies, 3 runs (12 atoms, spin-polarised): from 49 s (72 k-points, bands at 11 k-points) to 1.8 min (256 k-points, bands at 20 k-points) on 4 vCPUs (Intel Xeon), summing to 4.0 min.", "r²SCAN+U+SOC single point with band energies, 2 runs (12 atoms, 72 k-points): 62 s (bands at 11 k-points) and 92 s (with a search for the band edges over many further k-points) on 16 vCPUs (Intel Xeon).", "Together these used 4.1 vCPU-hours."]}}